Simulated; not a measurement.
{"formula": "Cs2CaHgCl6", "space_group": "Fm-3m", "property": "spin–orbit splittings at the band edges", "method": {"name": "r²SCAN with spin–orbit coupling", "program": "dft", "known_error": "In our tests on 11 semiconductors with no atom heavier than tellurium, r²SCAN's split-off energies were typically 5% under the measured ones (in Carrier and Wei, arXiv:cond-mat/0403409), while its gaps are usually too narrow, and its spin splittings have had only one test against measurement (Sakano et al., arXiv:1205.3005)."}, "notes": ["The bands, and so the gap, were made self-consistent with spin–orbit coupling, with no atom moved.", "The crystal has an inversion, which with time reversal keeps every level twofold, so no band's spins are split.", "The remaining notes are on the crystal's structure and ground state.", "The gap of a halide in r²SCAN+rVV10 is typically 25 to 35% too narrow, by our tests."], "values": {"r²SCAN_gap_without_the_coupling_eV": 3.24, "r²SCAN_gap_with_the_coupling_eV": 3.19, "valence_top_at": "L", "conduction_bottom_at": "Γ", "valence_spin_splitting_meV": 0, "valence_spin_splitting_coefficient_α_eV_Å": 0, "conduction_spin_splitting_meV": 0, "conduction_spin_splitting_coefficient_α_eV_Å": 0}, "structure": {"cell": {"a": 10.654}, "sites": [["Cs", "8c", 0.25, 0.25, 0.25], ["Ca", "4a", 0, 0, 0], ["Hg", "4b", 0.5, 0.5, 0.5], ["Cl", "24e", 0.2516, 0, 0]], "relaxed_in": "r²SCAN+rVV10", "starting_structure": "a calculated one from the Alexandria database"}, "ground_state": {"method": "r²SCAN+rVV10", "program": "dft", "energy_above_hull_meV_per_atom": 15, "magnetic_order": "none"}, "notes_on_the_results": {"notes": ["Without the coupling, neither edge is a threefold level that lies clear of the other bands, so no split-off energy is given."]}, "run_times": {"this_property": ["r²SCAN single point, 2 runs (10 atoms): 12 s (3×3×3 k-mesh) and 13 s (5×5×5 k-mesh) on 4 vCPUs (Intel Xeon).", "r²SCAN single point with band energies, 2 runs (10 atoms, 3×3×3 k-mesh): 10 s (bands at 21 k-points) and 12 s (bands at 5 k-points) on 4 vCPUs (Intel Xeon).", "r²SCAN+SOC single point with band energies (10 atoms, 3×3×3 k-mesh, with a search for the band edges over many further k-points): 12 s on 16 vCPUs (Intel Xeon).", "Together these used 6.3 vCPU-minutes."]}}